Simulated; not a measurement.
{"formula": "Ba3Yb2O5Cl2", "space_group": "I4/mmm", "property": "band gap and magnetic moments under pressure", "method": {"name": "r²SCAN, from cells of slightly less and more volume with the shape and atoms relaxed, at 0 K", "program": "dft", "known_error": "In our tests of r²SCAN on nine mostly stiff crystals without moments, the gap's dE/d ln V was on average 1.0 eV from the measured one and its dE/dP 7 meV per GPa, though a soft crystal's error per GPa can be many times that, and those tests say nothing of a magnet's slopes."}, "notes": ["The slopes leave out spin–orbit coupling, which can change them.", "The remaining notes are on the crystal's structure and ground state.", "r²SCAN binds trivalent Yb too weakly, by about 0.6 eV for each Yb atom beyond its usual error, and divalent YbCl₂ by 0.4, in our tests against measurement. It also puts Yb's filled 4f levels too high, which narrows the gap of a compound of divalent Yb or closes it.", "Beside the open 4f shell of trivalent Ce, Eu or Yb, the gap in r²SCAN usually opens at the 4f levels, and was 4 to 8 times too narrow in our tests on five oxides.", "With spin–orbit coupling a gap in r²SCAN is usually too narrow, so it needn't be nearer the real one than the gap without.", "r²SCAN can choose the wrong magnetic order, or give one to a crystal that really has none."], "caution": "Some of these results are doubtful; see the notes after them.", "structure": {"cell": {"a": 4.361, "c": 24.844}, "sites": [["Ba", "2a", 0, 0, 0], ["Ba", "4e", 0, 0, 0.1611], ["Yb", "4e", 0, 0, 0.4158], ["O", "2b", 0, 0, 0.5], ["O", "8g", 0, 0.5, 0.0949], ["Cl", "4e", 0, 0, 0.2954]], "relaxed_in": "r²SCAN", "starting_structure": "a calculated one from the Open Quantum Materials Database"}, "values": {"gap_slope_with_pressure_meV_per_GPa": null, "gap_slope_with_log_volume_eV": null, "least_direct_gap_slope_with_log_volume_eV": null, "log_moment_slope_with_log_volume": null, "hydrostatic_bulk_modulus_GPa": null}, "ground_state": {"method": "r²SCAN", "program": "dft", "energy_above_hull_meV_per_atom": 0, "band_gap_eV": 0.85, "band_gap_with_spin_orbit_eV": 0.64, "magnetic_order": "antiferromagnetic", "kind_of_order_is_decided_in_this_method": false}, "notes_on_the_results": {"notes": ["Those differ slightly, which adds to the error of any difference between the runs, and can by itself fail a check.", "Under pressure the cell's shape doesn't follow smoothly, so the numbers that follow may be far off, and don't count as results. With 2% less and more volume (steps of 0.02 in ln V), and the shape and atoms relaxed, in the same magnetic order, the pressure changes by +1.59 and −1.26 GPa, which is a bulk modulus of 71.2 GPa. Each 1% of volume changes a by 0.23% and c by 0.55%. The r²SCAN gap changes by −45 meV when squeezed and by +10 meV when stretched. Those make no single slope. The squeezed side alone gives a dE/d ln V of 2.23 eV and the stretched side 0.49, and neither counts as a result. The least direct gap changes by −47 meV when squeezed and by +14 meV when stretched. Those make no single slope. The squeezed side alone gives a dE/d ln V of 2.37 eV and the stretched side 0.69, and neither counts as a result. The integral of the spin density's size, which is 0.17 μB per atom, changes by +4.66% when squeezed and by +0.72% when stretched, but some spins turn over, so no slope is given.", "Its elastic constants didn't settle whether the structure is mechanically stable, and these results are for it with its symmetry kept.", "The remaining notes are on the crystal's structure and ground state.", "The magnetic order is undecided, since the lowest states are too close to rank with confidence.", "The gap depends on the order: in r²SCAN and on the same k-points, another state, with a net moment of 2.0 μB per formula unit, has a gap that is 0.27 eV narrower.", "In its magnetic order, a distortion strains the crystal by up to 0.2%, which is averaged out in the structure that is given."]}, "run_times": {"this_property": ["r²SCAN relaxation in a fixed cell, 9 runs (24 atoms, 72 k-points, spin-polarised): from 2.5 min (5 steps) to 19 min (7 steps) on 16 vCPUs (AMD EPYC), summing to 51 min.", "r²SCAN single point with band energies, 2 runs (24 atoms, 72 k-points, bands at 26 k-points, spin-polarised): 37 to 39 s each on 16 vCPUs (AMD EPYC).", "r²SCAN single point with band energies (24 atoms, 72 k-points, bands at 25 k-points, spin-polarised): 90 s on 16 vCPUs (AMD EPYC).", "Together these used 14 vCPU-hours."]}}